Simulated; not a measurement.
{"formula": "Na2SrHgSb2", "space_group": "Pmc2_1", "property": "electric field gradients and quadrupole couplings", "method": {"name": "r²SCAN+rVV10", "program": "dft", "known_error": "These runs use's own PAW data, which differ from the ground state's."}, "notes": ["The gradients are for atoms at rest. Vzz is the tensor's principal value of largest size. A coupling is the size of eQVzz/h, for the isotope's tabulated quadrupole moment Q (Stone, IAEA, INDC(NDS)-0833, 2021). A site's number counts its element's sites in the structure's order.", "Spin–orbit coupling is left out, which can move the gradients at and beside Hg and Sb. In our tests it moved some heavy elements' by next to nothing, and Bi's in Bi₂Se₃ by over half.", "We haven't compared a gradient at Hg with measurement, so the known error doesn't cover it.", "The remaining notes are on the crystal's structure and ground state.", "With spin–orbit coupling a gap in r²SCAN+rVV10 is usually too narrow, so it needn't be nearer the real one than the gap without."], "caution": "Some of these results are doubtful; see the notes after them.", "structure": {"cell": {"a": 4.741, "b": 9.076, "c": 8.077}, "sites": [["Na", "2a", 0, 0.1682, 0], ["Na", "2b", 0.5, 0.076, 0.3272], ["Sr", "2a", 0, 0.4451, 0.3735], ["Hg", "2b", 0.5, 0.3129, 0.7137], ["Sb", "2a", 0, 0.1531, 0.6173], ["Sb", "2b", 0.5, 0.3713, 0.0902]], "relaxed_in": "r²SCAN+rVV10", "starting_structure": "a calculated one from the Alexandria database"}, "values": {"sites": {"Na1": {"Vzz_1e21_V_per_m2": -0.47, "asymmetry": 0.8, "isotope": "23Na", "quadrupole_coupling_size_MHz": 1.19, "highest_NQR_line_MHz": 0.653}, "Na2": {"Vzz_1e21_V_per_m2": 0.154, "asymmetry": 0.48, "isotope": "23Na", "quadrupole_coupling_size_MHz": 0.388, "highest_NQR_line_MHz": 0.201}, "Sr": {"Vzz_1e21_V_per_m2": 1.97, "asymmetry": 0.44, "isotope": "87Sr", "quadrupole_coupling_size_MHz": 14.6, "highest_NQR_line_MHz": 2.39}, "Hg": {"Vzz_1e21_V_per_m2": 12.8, "asymmetry": 0.99, "isotope": "201Hg", "quadrupole_coupling_size_MHz": 120, "highest_NQR_line_MHz": 68.9}, "Sb1": {"Vzz_1e21_V_per_m2": -28.0, "asymmetry": 0.57, "isotope": "121Sb", "quadrupole_coupling_size_MHz": 367, "highest_NQR_line_MHz": 104}, "Sb2": {"Vzz_1e21_V_per_m2": -25.2, "asymmetry": 0.92, "isotope": "121Sb", "quadrupole_coupling_size_MHz": 331, "highest_NQR_line_MHz": 88.8}}}, "ground_state": {"method": "r²SCAN+rVV10", "program": "dft", "energy_above_hull_meV_per_atom": 0, "magnetic_order": "none"}, "notes_on_the_results": {"notes": ["Where the asymmetry is near 1, Vzz's sign and axis say little.", "The remaining notes are on the crystal's structure and ground state.", "In r²SCAN+rVV10, a gap as narrow as this crystal's is often half the real one, or less."]}, "run_times": {"this_property": ["r²SCAN+rVV10 single point with electric field gradients (12 atoms, 108 k-points): 47 s on 4 vCPUs (Intel Xeon)."]}}